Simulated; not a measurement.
{"formula": "BaGaBi2", "space_group": "C2/c", "property": "relaxed structure and formation energy", "method": {"name": "r²SCAN+rVV10", "program": "dft", "known_error": "On compounds with a large volume per atom in our tests, it missed measured formation enthalpies by 0.06 eV per atom and volumes by 1.7% on average. Its competing phases and elements may have used one too. Put on one zero, their energies agreed within 0.13 meV per atom in nine of ten, but about one magnetic run in fifty ended in another state."}, "notes": ["A learned potential took the relaxation's first steps, and DFT finished it. No distortion of lower symmetry was looked for, except any that an order of spins or orbitals brings, so the crystal may be unstable against one.", "The values with spin–orbit coupling rest on a further run, with no atom moved. All the others leave it out.", "The hull is built from a list of measured and predicted phases of these elements, in the same method. Most of those were relaxed by a learned potential and then loosely by DFT, which in a few left the potential's cell as it was.", "Without spin–orbit coupling, which lowers free atoms of Tl, Pb, Bi and Po, the cohesive energy is too high.", "The states at the Fermi level are averaged over about 0.1 eV.", "The formation energy is relative to bcc Ba, α-Ga and rhombohedral Bi.", "Our list of phases has no other structure of this formula, so none was compared."], "structure": {"cell": {"a": 6.767, "b": 13.019, "c": 6.726, "beta": 118.47}, "sites": [["Ba", "4e", 0, 0.1373, 0.25], ["Ga", "4e", 0, 0.7259, 0.25], ["Bi", "8f", 0.1908, 0.3916, 0.1434]], "relaxed_in": "r²SCAN+rVV10", "before_relaxation": {"source": "a calculated one from the Alexandria database", "space_group": "C2/c", "cell": {"a": 6.737, "b": 13.348, "c": 6.8, "beta": 117.8}, "sites": [["Ba", "4e", 0, 0.139, 0.25], ["Ga", "4e", 0, 0.7263, 0.25], ["Bi", "8f", 0.1911, 0.3946, 0.146]]}}, "values": {"formation_energy_eV_per_atom": -0.592, "energy_above_hull_meV_per_atom": 49, "cohesive_energy_eV_per_atom": 3.18, "band_gap_eV": 0.0, "states_at_fermi_level_per_eV_per_atom": 0.43, "unenhanced_sommerfeld_coefficient_mJ_per_K2_per_mol_of_atoms": 1.02, "density_g_per_cm3": 7.97, "volume_Å3_per_atom": 32.56, "magnetic_order": "none", "formation_energy_with_spin_orbit_eV_per_atom": -0.587, "band_gap_with_spin_orbit_eV": 0.0, "states_at_fermi_level_with_spin_orbit_per_eV_per_atom": 0.49, "dimensions_of_bonding": 3, "is_polar": false, "nearest_neighbours_Å": {"Ga–Bi": 2.78, "Ba–Ga": 3.57}, "neighbours": {"Ba": "4 Ga (2 at 3.57 and 2 at 3.81 Å) and 10 Bi at 3.61 to 4.15 Å", "Ga": "4 Bi (2 at 2.78 and 2 at 2.85 Å), 2 Ga at 3.51 Å and 4 Ba (2 at 3.57 and 2 at 3.81 Å)", "Bi": "2 Ga at 2.78 and 2.85 Å (77° apart), 3 Bi (1 at 3.50, 1 at 3.69 and 1 at 3.72 Å) and 5 Ba at 3.61 to 4.15 Å"}, "lowest_mixture_of_other_formulas": [{"formula": "BaGa2Bi2", "space_group": "Pnma", "share_of_atoms": 0.625, "formation_energy_eV_per_atom": -0.536, "structure_is_by_analogy": true}, {"formula": "BaBi2", "space_group": "P2_1/m", "share_of_atoms": 0.375, "formation_energy_eV_per_atom": -0.817, "structure_is_by_analogy": true}], "energy_above_that_mixture_meV_per_atom": 49}, "notes_on_the_results": {"notes": ["No moments survive from a start with parallel spins."]}, "run_times": {"relaxation_and_ground_state": ["The learned potential PET-MAD, first guess at the structure, which DFT may not use (8 atoms): 18 s on 4 vCPUs (Intel Xeon).", "r²SCAN+rVV10 single point, 2 runs (8 atoms): 13 s (120 k-points, light settings) and 20 s (40 k-points, spin-polarised) on 4 vCPUs (AMD EPYC).", "r²SCAN+rVV10 single point, 2 runs (8 atoms): 8 s (120 k-points, spin-polarised, light settings) and 14 s (336 k-points) on 16 vCPUs (AMD EPYC).", "r²SCAN+rVV10 relaxation (8 atoms, 160 k-points, 7 steps): 15 s on 16 vCPUs (AMD EPYC).", "r²SCAN+rVV10 single point with band energies (8 atoms, 192 k-points, bands at 282 k-points): 19 s on 16 vCPUs (AMD EPYC).", "r²SCAN+rVV10 single point with density of states (8 atoms, 90 k-points, 720-point k-mesh for the density of states): 22 s on 16 vCPUs (AMD EPYC).", "r²SCAN+rVV10+SOC single point with density of states (8 atoms, 90 k-points, 720-point k-mesh for the density of states): 42 s on 16 vCPUs (AMD EPYC).", "Together these used 35 vCPU-minutes."]}}